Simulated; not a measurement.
{"formula": "TlCdGeBr5", "space_group": "C2/c", "property": "electric field gradients and quadrupole couplings", "method": {"name": "r²SCAN+rVV10", "program": "dft", "known_error": "In our tests on 74 crystals, 83 quadrupole couplings of various elements lay typically 10% from the measured ones, and within 25% four times in five, though small ones can be far off."}, "notes": ["The gradients are for atoms at rest. Vzz is the tensor's principal value of largest size. A coupling is the size of eQVzz/h, for the isotope's tabulated quadrupole moment Q (Stone, IAEA, INDC(NDS)-0833, 2021). A site's number counts its element's sites in the structure's order.", "Spin–orbit coupling is left out, which can move the gradients at and beside Tl. In our tests it moved some heavy elements' by next to nothing, and Bi's in Bi₂Se₃ by over half.", "We haven't compared a gradient at Tl with measurement, so the known error doesn't cover it.", "The remaining notes are on the crystal's structure and ground state.", "Without spin–orbit coupling, the gap in r²SCAN+rVV10 of a halide of Tl or Pb is typically about 10% too narrow."], "values": {"sites": {"Tl": {"Vzz_1e21_V_per_m2": 12.5, "asymmetry": 0.17}, "Cd": {"Vzz_1e21_V_per_m2": -4.63, "asymmetry": 0.25}, "Ge": {"Vzz_1e21_V_per_m2": -4.71, "asymmetry": 0.13, "isotope": "73Ge", "quadrupole_coupling_size_MHz": 22.3, "highest_NQR_line_MHz": 3.71}, "Br1": {"Vzz_1e21_V_per_m2": 22.0, "asymmetry": 0.75, "Vzz_axis": "along c", "isotope": "79Br", "quadrupole_coupling_size_MHz": 165, "highest_NQR_line_MHz": 89.7}, "Br2": {"Vzz_1e21_V_per_m2": 19.2, "asymmetry": 0.61, "Vzz_axis": "at 20° to its shortest bond (to Cd)", "isotope": "79Br", "quadrupole_coupling_size_MHz": 144, "highest_NQR_line_MHz": 76.1}, "Br3": {"Vzz_1e21_V_per_m2": 21.1, "asymmetry": 0.55, "Vzz_axis": "at 17° to its shortest bond (to Cd)", "isotope": "79Br", "quadrupole_coupling_size_MHz": 157, "highest_NQR_line_MHz": 82.5}}}, "structure": {"cell": {"a": 9.18, "b": 12.277, "c": 10.069, "beta": 111.6}, "sites": [["Tl", "4e", 0, 0.3468, 0.25], ["Cd", "4e", 0, 0.6789, 0.25], ["Ge", "4a", 0, 0, 0], ["Br", "4e", 0, 0.0833, 0.25], ["Br", "8f", 0.1262, 0.2065, 0.6041], ["Br", "8f", 0.1897, 0.4348, 0.9641]], "relaxed_in": "r²SCAN+rVV10", "starting_structure": "a calculated one from the Alexandria database"}, "ground_state": {"method": "r²SCAN+rVV10", "program": "dft", "energy_above_hull_meV_per_atom": 79, "magnetic_order": "none"}, "notes_on_the_results": {"notes": ["By Löwdin's projections, Br1's p orbital along the axis of Vzz holds 1.61 electrons, and the two across it 1.86 each on average; Br2's p orbital along the axis of Vzz holds 1.74 electrons, and the two across it 1.85 each on average; Br3's p orbital along the axis of Vzz holds 1.72 electrons, and the two across it 1.87 each on average. These counts move charge from anions to cations, so they compare only between sites with like neighbours, and to about 0.03 electron. In our tests such counts followed large changes of a gradient, but not always those of about 10%."]}, "run_times": {"this_property": ["r²SCAN+rVV10 single point with electric field gradients (16 atoms, 84 k-points): 19 s on 16 vCPUs (Intel Xeon).", "r²SCAN+rVV10 single point (16 atoms, 84 k-points): 23 s on 16 vCPUs (Intel Xeon).", "Together these used 11 vCPU-minutes."]}}